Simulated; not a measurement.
{"formula": "La3Zn2As6", "space_group": "C2/m", "property": "orbital make-up of the electronic states", "method": {"name": "r²SCAN, with Löwdin's projections of the states", "program": "our DFT code", "known_error": "In our tests on 61 crystals, our DFT code and VASP agreed within 0.05 eV on a centre and 1 point on a share nine times in ten, but another choice of orbitals often changes a share by 10 to 60% of itself, and typically moves a centre by 0.1 eV, or by 0.3 for an early metal's d and 0.7 for a metal's p."}, "notes": ["Our DFT code projects the states on free atoms' orbitals, made orthogonal by Löwdin's method, and our own script averages over energy, so counts and shares are approximate.", "A shell's centre is the mean energy of the middle 80% of its filled states, over all its element's atoms, and its marks are the means around their 10% and 90% points. Its count includes its share of the bonds, so a formally empty shell has one too.", "In our tests against measurement (in arXiv:1505.05245 and arXiv:2007.11150), r²SCAN put the d states of Zn and Cd 1.6 to 3.2 eV too high.", "Energies are from the Fermi level, and states are counted down to −12 eV, or −17 for La 5d, Zn 3d, As 4s and As 4p. A shell may have gaps between its marks, so its centre is a mean and needn't be a level. Weight in a distant band can pull a mark far out, and the centre too.", "Densities of states are of both spins, and are converged to about 5%, except beside narrow peaks and in dips. Those at the Fermi level are averaged over about 0.1 eV, so beside a steep edge they take in its tail.", "The rest of the states lies in shells that aren't named, such as most elements' outer s, or in no orbital, as between the atoms. Most metals' empty p shells aren't projected on, so their neighbours' counts and shares take in part of that weight.", "The d shell of La is wide enough to take in part of the neighbours' states, so its weight in the filled states and at the Fermi level can be too high.", "The f shell of La is empty in the free atom, so its count is mixed in from other states, and its weight in the filled states and at the Fermi level depends much on the projection."], "structure": {"cell": {"a": 21.079, "b": 4.056, "c": 12.24, "beta": 101.16}, "sites": [["La", "4i", 0.113, 0, 0.8668], ["La", "4i", 0.1142, 0, 0.5428], ["La", "4i", 0.1155, 0, 0.2049], ["Zn", "4i", 0.2514, 0, 0.0962], ["Zn", "4i", 0.2515, 0, 0.4039], ["As", "2a", 0, 0, 0], ["As", "2d", 0, 0.5, 0.5], ["As", "4i", 0.002, 0, 0.3344], ["As", "4i", 0.3218, 0, 0.605], ["As", "4i", 0.3223, 0, 0.9434], ["As", "4i", 0.3279, 0, 0.2753], ["As", "4i", 0.4983, 0, 0.833]], "relaxed_in": "r²SCAN", "starting_structure": "a guess, made by putting other elements into another crystal's structure, and relaxing or resizing it with learned potentials"}, "values": {"filled_shells": {"La 5d": {"electrons_per_atom": 2.0, "centre_eV": null, "lower_mark_eV": null, "upper_mark_eV": -1.3}, "La 4f": {"electrons_per_atom": 0.2, "centre_eV": -1.87, "lower_mark_eV": -5.6, "upper_mark_eV": -0.6}, "Zn 3d": {"electrons_per_atom": 10.0, "centre_eV": -7.67, "lower_mark_eV": -7.8, "upper_mark_eV": -7.5}, "As 4s": {"electrons_per_atom": 1.6, "centre_eV": -10.71, "lower_mark_eV": -11.9, "upper_mark_eV": -6.9}, "As 4p": {"electrons_per_atom": 3.7, "centre_eV": -2.7, "lower_mark_eV": -5.4, "upper_mark_eV": -1.1}}, "states_at_the_fermi_level_per_eV_per_atom": 0.1, "mean_states_per_eV_per_atom_in_ranges_from_the_fermi_level": {"−1.5 to 0 eV": 0.34, "−0.3 to 0 eV": 0.11, "0 to 0.3 eV": 0.12, "0 to 1.5 eV": 0.27}, "shares_at_the_fermi_level_percent": {"As 4p": 63, "La 5d": 19, "La 4f": 8, "As 4s": 6, "the rest": 4}, "states_at_the_fermi_level_per_eV_per_atom_of_its_element": {"La 5d": 0.069, "La 4f": 0.03, "Zn 3d": 0.001, "As 4s": 0.011, "As 4p": 0.12}}, "ground_state": {"method": "r²SCAN", "program": "our DFT code", "energy_above_hull_meV_per_atom": 16, "magnetic_order": "none"}, "notes_on_the_results": {"notes": ["Part of La 5d lies far down, among the s bands, which pull its lower mark down to −10.3 eV, and can pull its centre too, which comes out at −3.36 eV, so neither is given as a value.", "Within 1.5 eV of the Fermi level the density of states, per eV and atom and averaged over about 0.1 eV, is highest (0.81) at the lower end of that range. Within 1.5 eV of the Fermi level it is lowest (0.099) at −0.05 eV."]}, "run_times": {"this_property": ["Our DFT code, r²SCAN single point with density of states (22 atoms, 243 k-points, 1,734-point k-mesh for the density of states): 7.5 min on 16 vCPUs (Intel Xeon)."]}}